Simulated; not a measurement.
{"formula": "CaZnAl", "space_group": "C2/m", "property": "relaxed structure and formation energy", "method": {"name": "r²SCAN", "program": "dft", "known_error": "On alloys and other crystals with few anions or none in our tests, it missed measured formation enthalpies by 0.05 eV per atom and volumes by 1.5% on average. Its competing phases and elements may have used any of our builds. Put on one zero, their energies agreed within 0.13 meV per atom in nine of ten, but about one magnetic run in fifty ended in another state."}, "notes": ["A learned potential took the relaxation's first steps, and DFT finished it. No distortion of lower symmetry was looked for, except any that an order of spins or orbitals brings, so the crystal may be unstable against one.", "The hull is built from a list of measured and predicted phases of these elements, in the same method. Most of those were relaxed by a learned potential and then loosely by DFT, which in a few left the potential's cell as it was.", "The states at the Fermi level are averaged over about 0.1 eV.", "The formation energy is relative to fcc Ca, hcp Zn and fcc Al."], "structure": {"cell": {"a": 10.56, "b": 4.49, "c": 7.328, "beta": 132.08}, "sites": [["Ca", "4i", 0.0493, 0, 0.3041], ["Zn", "4i", 0.3373, 0, 0.2819], ["Al", "4i", 0.3339, 0, 0.8988]], "relaxed_in": "r²SCAN", "before_relaxation": {"source": "a calculated one, made by putting other elements into a structure from the Materials Project or the Crystallography Open Database and relaxing it with the learned potential PET-OMat", "space_group": "C2/m", "cell": {"a": 10.6, "b": 4.554, "c": 7.385, "beta": 132.4}, "sites": [["Ca", "4i", 0.0506, 0, 0.3047], ["Zn", "4i", 0.3369, 0, 0.2809], ["Al", "4i", 0.3355, 0, 0.9]]}}, "values": {"formation_energy_eV_per_atom": -0.338, "energy_above_hull_meV_per_atom": 4, "cohesive_energy_eV_per_atom": 2.72, "band_gap_eV": 0.0, "states_at_fermi_level_per_eV_per_atom": 0.44, "unenhanced_sommerfeld_coefficient_mJ_per_K2_per_mol_of_atoms": 1.05, "density_g_per_cm3": 3.41, "volume_Å3_per_atom": 21.49, "magnetic_order": "none", "dimensions_of_bonding": 3, "is_polar": false, "nearest_neighbours_Å": {"Zn–Al": 2.62, "Ca–Zn": 3.1}, "neighbours": {"Ca": "6 Zn at 3.10 to 3.41 Å, 6 Al (2 at 3.16, 2 at 3.24 and 2 at 3.35 Å) and 4 Ca (1 at 3.65, 1 at 3.84 and 2 at 3.87 Å)", "Zn": "3 Al (2 at 2.62 and 1 at 2.78 Å), 1 Zn at 2.70 Å and 6 Ca at 3.10 to 3.41 Å", "Al": "3 Zn (2 at 2.62 and 1 at 2.78 Å), 1 Al at 2.75 Å and 6 Ca (2 at 3.16, 2 at 3.24 and 2 at 3.35 Å)"}, "lowest_mixture_of_other_formulas": [{"formula": "Ca2Zn3Al", "space_group": "P6_3/mmc", "share_of_atoms": 0.667, "formation_energy_eV_per_atom": -0.33, "structure_is_by_analogy": true}, {"formula": "CaAl2", "space_group": "Fd-3m", "share_of_atoms": 0.333, "formation_energy_eV_per_atom": -0.363, "structure_is_from": "the Materials Project"}], "energy_above_that_mixture_meV_per_atom": 4}, "notes_on_the_results": {"notes": ["Another structure of this formula, one built by analogy with a form of CaHgAl, in space group Imm2, lies 5 meV per atom below the crystal, which counts as a tie, and has nearly the same volume.", "The relaxed crystal is itself among the listed phases, one from Alexandria.", "No lower state came from starting with parallel or opposed spins."]}, "run_times": {"relaxation_and_ground_state": ["The learned potential PET-MAD, first guess at the structure, which DFT may not use (6 atoms): 10 s on 4 vCPUs (AMD EPYC).", "r²SCAN single point, 7 runs (6 atoms): from 5 s (256 k-points, light settings) to 20 s (256 k-points, spin-polarised, light settings) on 4 vCPUs, summing to 87 s.", "r²SCAN single point, 4 runs (12 atoms, 128 k-points, spin-polarised, light settings): 5 to 11 s each on 16 vCPUs (AMD EPYC), summing to 32 s.", "r²SCAN relaxation (6 atoms, 320 k-points, 6 steps): 9 s on 16 vCPUs (AMD EPYC).", "r²SCAN single point with band energies (6 atoms, 360 k-points, bands at 468 k-points): 34 s on 4 vCPUs (Intel Xeon 6975P-C).", "Together these used 20 vCPU-minutes."]}}